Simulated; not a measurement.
{"formula": "KNa2LiH4", "space_group": "Cmcm", "property": "relaxed structure and formation energy", "method": {"name": "r²SCAN", "program": "dft", "known_error": "On compounds other than oxides and halides in our tests, it missed measured formation enthalpies by 0.06 eV per atom and volumes by 1.6% on average. Its competing phases and elements may have used any of our builds. Put on one zero, their energies agreed within 0.13 meV per atom in nine of ten, but about one magnetic run in fifty ended in another state."}, "notes": ["A learned potential took the relaxation's first steps, and DFT finished it. No distortion of lower symmetry was looked for, except any that an order of spins or orbitals brings, so the crystal may be unstable against one.", "The hull is built from a list of measured and predicted phases of these elements, in the same method. Most of those were relaxed by a learned potential and then loosely by DFT, which in a few left the potential's cell as it was.", "The formation energy leaves out zero-point energy, which matters with so much hydrogen.", "A label such as H1 counts that element's sites, in the structure's order.", "The formation energy is relative to bcc K, bcc Na, bcc Li and H₂ molecules.", "Our list of phases has no other structure of this formula, so none was compared.", "The gap in r²SCAN is typically 20 to 30% too narrow, by our tests."], "structure": {"cell": {"a": 3.449, "b": 11.771, "c": 11.597}, "sites": [["K", "4c", 0, 0.102, 0.25], ["Na", "8f", 0, 0.3662, 0.0431], ["Li", "4c", 0, 0.8314, 0.25], ["H", "4a", 0, 0, 0], ["H", "4c", 0, 0.4105, 0.25], ["H", "8f", 0, 0.2589, 0.6218]], "relaxed_in": "r²SCAN", "before_relaxation": {"source": "a calculated one from the Alexandria database", "space_group": "Cmcm", "cell": {"a": 3.444, "b": 11.74, "c": 11.575}, "sites": [["K", "4c", 0, 0.1023, 0.25], ["Na", "8f", 0, 0.3665, 0.0426], ["Li", "4c", 0, 0.8324, 0.25], ["H", "4a", 0, 0, 0], ["H", "4c", 0, 0.4112, 0.25], ["H", "8f", 0, 0.2592, 0.6221]]}}, "values": {"formation_energy_eV_per_atom": -0.316, "energy_above_hull_meV_per_atom": 18, "cohesive_energy_eV_per_atom": 2.06, "band_gap_eV": 4.29, "gap_is_direct": false, "least_direct_gap_eV": 4.6, "density_g_per_cm3": 1.35, "volume_Å3_per_atom": 14.72, "magnetic_order": "none", "dimensions_of_bonding": 3, "is_polar": false, "nearest_neighbours_Å": {"Li–H": 1.83, "Na–H": 2.29, "K–H": 2.8}, "neighbours": {"K": "8 H (4 at 2.80, 2 at 2.84 and 2 at 3.14 Å)", "Na": "6 H at 2.29 to 2.46 Å [NaH₆ octahedron, angles 76 to 101°]", "Li": "4 H (2 at 1.83 and 2 at 1.96 Å) [LiH₄ tetrahedron, angles 106 to 123°]", "H1": "4 Na at 2.39 Å and 2 K at 3.14 Å", "H2": "2 Li at 1.96 Å (123° apart), 2 Na at 2.46 Å and 2 K at 2.84 Å", "H3": "1 Li at 1.83 Å, 3 Na (1 at 2.29 and 2 at 2.44 Å) and 2 K at 2.80 Å"}, "shortest_distances_of_other_pairs_Å": {"Na–Li": 2.98, "K–Li": 3.18, "Na–Na": 3.31, "K–K": 3.45, "Li–Li": 3.45, "K–Na": 3.83}, "lowest_mixture_of_other_formulas": [{"formula": "NaH", "space_group": "Fm-3m", "share_of_atoms": 0.5, "formation_energy_eV_per_atom": -0.288, "structure_is_from": "the Materials Project"}, {"formula": "KH", "space_group": "Fm-3m", "share_of_atoms": 0.25, "formation_energy_eV_per_atom": -0.292, "structure_is_from": "the Materials Project"}, {"formula": "LiH", "space_group": "Fm-3m", "share_of_atoms": 0.25, "formation_energy_eV_per_atom": -0.468, "structure_is_from": "the Materials Project"}], "energy_above_that_mixture_meV_per_atom": 18}, "notes_on_the_results": {"notes": ["Through its 6 H, Na shares edges with 5 Na and 2 Li, and corners with 3 Na (Na–H–Na 155 to 180°) and 1 Li. Through its 4 H, Li shares edges with 4 Na, and corners with 2 Na and 2 Li (Li–H–Li 123°). That count leaves out K.", "No moments survive from a start with parallel spins.", "The band gap is indirect, from a point near k = (0.44, 0, 0) to Γ. The least direct gap lies at a point near k = (0.53, 0, 0). Here k is in the reciprocal axes of the conventional cell."]}, "run_times": {"relaxation_and_ground_state": ["The learned potential PET-MAD, first guess at the structure, which DFT may not use (16 atoms): 9 s on 4 vCPUs (AMD EPYC).", "r²SCAN single point, 2 runs (16 atoms): 6 s (48 k-points, spin-polarised) and 9 s (192 k-points) on 4 vCPUs (AMD EPYC).", "r²SCAN relaxation (16 atoms, 48 k-points, 5 steps): 6 s on 4 vCPUs (AMD EPYC).", "r²SCAN single point with band energies (16 atoms, 48 k-points, bands at 71 k-points): 5 s on 16 vCPUs (Intel Xeon).", "r²SCAN single point with band energies, 3 runs (16 atoms, 48 k-points): from 4 s (bands at 17 k-points) to 7 s (bands at 4 k-points) on 4 vCPUs, summing to 16 s.", "Together these used 4.4 vCPU-minutes."]}}